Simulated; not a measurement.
{"formula": "Nb2VC2", "space_group": "C2/m", "property": "phonon-limited electrical resistivity", "method": {"name": "Harmonic phonons and their coupling to the electrons by linear response in r²SCAN, without spin–orbit coupling, and then the Boltzmann equation, whose result our own script scales to the converged plasma energy", "program": "dft", "known_error": "In our tests it gave 0.35 to 1.6 times the measured resistivities of 37 compounds, and typically 0.85 times."}, "notes": ["Nb and V are ordered here on sites with like surroundings, over which a real sample may mix them at random. The resistivity is the ordered model's. Scattering by disorder is left out, and can far outweigh the phonons', so the disordered alloy's may be many times higher.", "The mesh of phonons stands for a supercell 11 Å wide. The electrons' smearing of 0.4 eV, with which the phonons were calculated, can hide a weak charge-density wave. For the sums over the Fermi surface, the phonons and their coupling were interpolated onto a much denser mesh.", "The resistivity that is given without an axis is the inverse of the conductivity's mean over directions, the mean free path is a mean too, and the plasma energy a root mean square.", "The mean free path isn't scaled to the converged plasma energy, and its convergence with the mesh for the Fermi surface wasn't checked. With an eighth of the points on the mesh for the Fermi surface, the resistivity comes out within 1%, and the wire's differs by under 1%. The full mesh's density of states is within 3% of the converged one. The phonons' own mesh wasn't refined. At q = (0, 0, 0.5), q = (0.5, 0.5, 0), q = (0.5, 0.5, −0.5) and q = (1, 0, 0) in the reciprocal axes of the cell that is given, where a distortion would double the primitive cell, the phonons are merely interpolated, so an instability there could be missed.", "In our tests on 20 superconductors, λ in r²SCAN was typically 1.5 times the value inferred from experiment."], "structure": {"cell": {"a": 9.778, "b": 4.514, "c": 6.032, "beta": 113.43}, "sites": [["Nb", "4i", 0.0163, 0, 0.2618], ["Nb", "4i", 0.3282, 0, 0.9068], ["V", "4i", 0.3512, 0, 0.3999], ["C", "4i", 0.1685, 0, 0.0886], ["C", "4i", 0.4968, 0, 0.7409]], "relaxed_in": "r²SCAN", "starting_structure": "a calculated one from the Alexandria database"}, "values": {"resistivity_300K_microohm_cm": 26, "principal_resistivity_300K_microohm_cm": [21, 28, 33], "directions_of_principal_resistivity": ["at 29° to c", "at 52° to a", "along b"], "resistivity_rise_300K_percent_per_K": 0.43, "resistivity_77K_microohm_cm": 2.4, "resistivity_of_8nm_wire_along_best_of_three_axes_300K_microohm_cm": 38, "current_weighted_mean_free_path_300K_nm": 6.0, "drude_lifetime_300K_fs": 13, "electronic_thermal_conductivity_by_wiedemann_franz_300K_W_per_m_K": 28, "plasma_energy_eV": 3.8, "principal_plasma_energy_eV": [3.4, 3.7, 4.3], "directions_of_principal_plasma_energy": ["along b", "at 49° to a", "at 26° to c"], "root_mean_square_fermi_speed_1e6_m_per_s": 0.42, "states_of_both_spins_at_fermi_level_per_eV_per_atom": 0.4, "electron_phonon_coupling_lambda": 0.37, "transport_electron_phonon_coupling": 0.38, "phonon_energy_below_which_half_of_the_transport_coupling_lies_meV": 26, "phonon_energy_below_which_half_of_the_resistivity_at_77K_lies_meV": 22}, "ground_state": {"method": "r²SCAN", "program": "dft", "energy_above_hull_meV_per_atom": 39, "magnetic_order": "none"}, "notes_on_the_results": {"notes": ["In μΩ cm, the resistivity is 1207 times the transport coupling, λ_tr, over the square of the plasma energy in eV, times 0.83 for how fully 300 K excites the phonons, and times 1.01 for the rest: the current favours the states that scatter least, and the bands change within kT of the Fermi level. The rise with temperature and the value at 77 K are by Ziman's formula, which at 77 K lay 10 to 80% above the full Boltzmann equation in our tests.", "The wire is a square one along a, the best of three directions at right angles, whose walls scatter every electron diffusely. Wires in other directions may differ: in our two tests on cubic metals, they gave up to 7% more in NiAl, and about twice as much in ReO₃."]}, "run_times": {"this_property": ["r²SCAN single point, 2 runs (10 atoms): 10 s (72 k-points) and 37 s (784 k-points) on 4 vCPUs (Intel Xeon).", "r²SCAN relaxation (10 atoms, 288 k-points, 3 steps): 19 s on 4 vCPUs (Intel Xeon 6975P-C).", "r²SCAN DFPT electron–phonon coupling with its ground state, Boltzmann resistivity and Eliashberg equations (10 atoms, 324 k-points, 12-point q-mesh, 6,144-point fine k- and q-mesh): 68 min on 60 vCPUs (Intel Xeon).", "Together these used 68 vCPU-hours."]}}